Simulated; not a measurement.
{"formula": "Cu3VTe2Se2", "space_group": "Cmm2", "property": "surface energy and band edges", "of": {"face": "(1 1 0)", "terminations": ["Cu, with Te at 1.37 Å beneath it as cut", "Te, with Se at 0.17 Å beneath it as cut"]}, "method": {"name": "r²SCAN on a slab", "program": "dft"}, "notes": ["The slab's two sides differ, so its energy and stress are their means, and any pair of numbers is in the order of the terminations.", "The slab is bare and stoichiometric. A learned potential (PET-OMat) chose its cut.", "The values leave out spin–orbit coupling.", "The remaining notes are on the crystal's structure and ground state.", "r²SCAN puts Cu's and Ag's filled d levels too high, so such a compound's gap is typically 0.6 to 1.1 eV too narrow, and can close."], "caution": "Some of these results are doubtful; see the notes after them.", "values": {"mean_surface_energy_J_per_m2": null, "ionisation_energy_eV": null, "electron_affinity_eV": null}, "structure": {"cell": {"a": 8.005, "b": 8.27, "c": 5.734}, "sites": [["Cu", "2a", 0, 0, 0], ["Cu", "4c", 0.25, 0.25, 0.4843], ["V", "2a", 0, 0, 0.4897], ["Te", "4d", 0.2613, 0, 0.7469], ["Se", "4e", 0, 0.2317, 0.2541]], "relaxed_in": "r²SCAN", "starting_structure": "a calculated one from the Materials Project", "slab": {"atoms": 32, "thickness_A": 23.0, "surface_cell": {"a": 5.73, "b": 5.75, "gamma": 90.0}}}, "ground_state": {"method": "r²SCAN", "program": "dft", "energy_above_hull_meV_per_atom": 2, "magnetic_order": "none"}, "notes_on_the_results": {"notes": ["As cut, the slab has an electric field inside, from a polar cut or from charge that passes between its sides, and it wasn't relaxed. Another termination of this face needn't have one. Such a field tilts a slab's levels, and makes its energy depend on its thickness. So its figures are unreliable, and none is given as a value.", "The cut breaks 3.0 Cu–Se (2.40 Å) and 3.0 Cu–Te (2.56 Å) bonds per nm², besides 3.0 Cu–V (2.88 Å) contacts, for the two new faces together."], "on_the_method": {"known_error": "None applies, since it gives no value."}}, "run_times": {"this_property": ["The learned potential PET-OMat, first guess at the structure, which DFT may not use (8 atoms): 19 s on 4 vCPUs (Intel Xeon).", "The learned potential PET-OMat, screening and relaxations of candidate slabs, 4 runs (at most 128 atoms): from 40 s (1 face) to 3.2 min (12 faces) on 16 vCPUs (AMD EPYC), summing to 5.8 min.", "r²SCAN single point, 13 runs: from 14 s (48 atoms, 4 k-points, cell with vacuum) to 4.5 min (48 atoms, 49 k-points, cell with vacuum) on 16 vCPUs, summing to 23 min.", "r²SCAN single point, 10 runs: from 17 s (8 atoms, 150 k-points) to 4.0 min (8 atoms, 1,200 k-points) on 4 vCPUs, summing to 13 min.", "r²SCAN single point, 2 runs (cell with vacuum): 4 s (48 atoms, 16 k-points) and 5 s (32 atoms, 49 k-points) on one H100 GPU.", "r²SCAN relaxation in a fixed cell, 3 runs (cell with vacuum): from 2.5 min (32 atoms, 9 k-points, 5 steps) to 7.3 min (48 atoms, 9 k-points, 6 steps) on 4 vCPUs (Intel Xeon), summing to 13 min.", "r²SCAN relaxation in a fixed cell, 4 runs (cell with vacuum): from 32 s (24 atoms, 12 k-points, 5 steps) to 2.4 min (48 atoms, 25 k-points, 4 steps) on 16 vCPUs (Intel Xeon), summing to 5.9 min.", "r²SCAN single point with band energies, 3 runs (cell with vacuum): from 1.9 min (64 atoms, 16 k-points, bands at 13 k-points) to 5.5 min (48 atoms, 49 k-points, bands at 13 k-points) on 16 vCPUs, summing to 9.9 min.", "r²SCAN single point with band energies (8 atoms, 108 k-points, bands at 1 k-point): 18 s on 4 vCPUs (Intel Xeon).", "HSE06 single point with band energies (8 atoms, 108 k-points, bands at 7 k-points): 46 s on 16 vCPUs (AMD EPYC).", "HSE06 single point, 3 runs (cell with vacuum): from 83 s (48 atoms, 4 k-points) to 4.1 min (32 atoms, 9 k-points) on 16 vCPUs, summing to 7.2 min.", "Together these used 16 vCPU-hours and 9 s of an H100.", "These runs were for 6 cuts of its faces together."]}}